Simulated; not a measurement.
{"formula": "BaLa2ZnS5", "space_group": "I4/mcm", "property": "point defect", "of": {"defect": "La on Ba's site"}, "method": {"name": "DD-RSH-CAM supercell at one k-point, with the atoms held where r²SCAN left them after a search in PBEsol, and corrected for its size", "program": "VASP 6.6.1, with our DFT code for the band gap and the permittivities, and pydefect 0.10.1 for the correction", "known_error": "This sort of defect wasn't checked systematically, but donors' levels deeper than 0.1 eV were 0.4 eV from measured ones on average, and anion vacancies' 0.2 eV."}, "notes": ["Charges from +1 to −1 were calculated, in a supercell of 72 atoms whose images lie 11.3 Å apart. There, at one mean-value k-point, away from Γ, VASP relaxed ten defect structures with PBEsol, and then, with r²SCAN, the best at each charge that the defect held. A relaxation stops, often at its first step in the second functional, once it is predicted to gain under 4 meV more in the first or 8 meV in the second, and that gain is counted. One that runs out of steps may have up to 50 meV left. The size correction (after Kumagai and Oba) uses a static permittivity of 20 to 22 by axis.", "Only the nearest neighbours are listed, so longer bonds may be left out.", "A shallow level's depth isn't the hybrid's own, since the model takes its mass and permittivity from the study in r²SCAN.", "The remaining notes are on the crystal's structure and ground state.", "The gap in r²SCAN is typically 20 to 30% too narrow, by our tests."], "caution": "Some of these results are doubtful; see the notes after them.", "values": {"host_band_gap_eV": 2.62, "stable_charges": [1, 0], "transition_levels": [{"charges": "+1/0", "above_valence_band_eV": 2.61, "below_conduction_band_eV": 0.02, "kind": "shallow donor"}]}, "structure": {"cell": {"a": 8.009, "c": 13.671}, "sites": [["Ba", "4a", 0, 0, 0.25], ["La", "8h", 0.1632, 0.6632, 0], ["Zn", "4b", 0, 0.5, 0.25], ["S", "4c", 0, 0, 0], ["S", "16l", 0.1495, 0.6495, 0.3633]], "relaxed_in": "r²SCAN", "starting_structure": "a measured one from the Crystallography Open Database"}, "ground_state": {"method": "r²SCAN", "program": "our DFT code", "energy_above_hull_meV_per_atom": 0, "magnetic_order": "none"}, "notes_on_the_results": {"notes": ["VASP then ran DD-RSH-CAM on two of the defect's structures and on the perfect cell, with the atoms held. Those are the states that were stable in r²SCAN or might become so, with any other spin that lay lowest in PBEsol but that neither of the two could hold, and the hybrid hasn't tested any other charge. The valence-band top is the perfect cell's highest level, moved by r²SCAN's step from its k-point to the true top, and the gap of 2.6 eV is DD-RSH-CAM's by our DFT code. DD-RSH-CAM's share of exact exchange falls from 100% at short range to 16% at long range, which is the inverse of the crystal's electronic permittivity, and is half way between at 0.4 Å.", "As the Fermi level rises through the gap, the defect's charge goes from +1 to 0. (+1/0) is shallow: no deeper state of its electron was found, and a hydrogen-like model with a calculated band mass of 0.54 free-electron masses binds it by roughly 0.017 eV. No negative state was found to be stable in the gap.", "Counting from the valence-band top, the study from r²SCAN's energies, in HSE06's gap of 2.3 eV, has (+1/0) shallow, about 0.017 eV from the conduction-band bottom by a hydrogen-like model.", "At a charge of +1, it has 10 S at 3.23 to 3.41 Å and 4 Zn at 4.00 Å, where Ba had 10 S at 3.42 Å and 4 Zn at 4.00 Å.", "In DD-RSH-CAM some of the charge is in a band at a charge of 0, so that state is left out.", "Where La has a partly filled d or f shell, its levels are less sure, since its structures and spins come from semilocal functionals, and a hybrid too can misplace such a shell. Much of the conduction-band bottom lies on La, whose 4f levels r²SCAN misplaces, so the defect's levels are less sure than usual. At a charge of −1 the extra electrons spread widely from each of the search's usual starting structures that settled in PBEsol, whose conduction band lies too low. So four distorted starting structures were relaxed again at a k-point where that band lies 0.52 eV higher. None gave a settled structure with those electrons localised in the gap. A DX centre isn't ruled out.", "These further numbers aren't settled. A state at a charge of 0 isn't counted, since some of the charge is in a band. If it is counted, then by DD-RSH-CAM's own states, at +1 and 0, (+1/0) lies 0.03 eV inside the conduction band. The energy of so spread an electron depends on the cell. At its one k-point, the perfect crystal's lowest empty level lies 0.40 eV above the conduction-band bottom, and the electron gains up to 0.24 eV by exchange with itself."]}, "run_times": {"this_property": ["Our DFT code, r²SCAN DFPT permittivity and Born charges with their ground state (18 atoms, 32 k-points, further k-points of its own for the field's response): 27 s on 16 vCPUs (AMD EPYC).", "Our DFT code, RPA@r²SCAN dielectric matrix at one q-point with its ground state (18 atoms, 1 k-point, 1,829 empty bands, 150 eV screening cutoff): 45 s on 16 vCPUs (AMD EPYC).", "Our DFT code, DD-RSH-CAM single point (18 atoms, 3×3×3 k-mesh): 99 s on 16 vCPUs (AMD EPYC).", "Our DFT code, DD-RSH-CAM's screened stand-in single point with band energies (18 atoms, 3×3×3 k-mesh, bands at 1 k-point): 1.9 min on 16 vCPUs (AMD EPYC).", "Our DFT code, r²SCAN single point (18 atoms, 3×3×3 k-mesh): 11 s on 4 vCPUs (AMD EPYC).", "Our DFT code, HSE06 single point with band energies (18 atoms, 3×3×3 k-mesh, bands at 1 k-point): 1.8 min on 16 vCPUs (AMD EPYC).", "Our DFT code, r²SCAN single point with band energies (18 atoms, 75 k-points, bands at 4 k-points): 19 s on 4 vCPUs (AMD EPYC).", "Our DFT code, r²SCAN DFPT Γ-point phonons, permittivity and Born charges with their ground state (18 atoms, 32 k-points, further k-points of its own for the field's response): 43 s on 16 vCPUs (AMD EPYC).", "pydefect, finite-size charge corrections, 14 runs: 3 to 4 s each on 4 vCPUs, summing to 48 s.", "Its runs, timed or not, include those on the perfect crystal, and the semilocal search for the defect's structures."]}}